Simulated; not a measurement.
{"formula": "La2YBi3", "space_group": "Immm", "property": "band gap", "method": {"name": "HSE06, without phonons or spin–orbit coupling, but for the values that name the coupling", "program": "dft", "known_error": "In our tests HSE06 closed several narrow gaps, of up to 0.3 eV, and an optical one of 0.75 eV. A zero can also be false where the real crystal has a lower symmetry."}, "caution": "The crystal's structure or ground state is in some doubt; see the notes after the results.", "structure": {"cell": {"a": 4.609, "b": 6.534, "c": 13.803}, "sites": [["La", "4i", 0, 0, 0.3318], ["Y", "2a", 0, 0, 0], ["Bi", "2d", 0.5, 0, 0.5], ["Bi", "4j", 0.5, 0, 0.1598]], "relaxed_in": "r²SCAN+rVV10", "starting_structure": "a calculated one from the Alexandria database"}, "values": {"band_gap_eV": 0.0, "band_gap_with_spin_orbit_eV": 0.0}, "ground_state": {"method": "r²SCAN+rVV10", "program": "dft", "energy_above_hull_meV_per_atom": 14, "band_gap_eV": 0.0, "band_gap_with_spin_orbit_eV": 0.0, "magnetic_order": "none"}, "notes_on_the_results": {"notes": ["The valence and conduction bands overlap, by at least 0.56 eV.", "When HSE06 is made self-consistent with spin–orbit coupling, any gap is still under 0.05 eV.", "The remaining notes are on the crystal's structure and ground state.", "Another structure of this formula, one from OQMD in space group P-3m1, lies 9 meV per atom below the crystal.", "Spin–orbit coupling takes the ground state's density of states at the Fermi level from 0.10 to 0.16 per eV per atom."]}, "run_times": {"this_property": ["HSE06 single point with band energies (6 atoms, 72 k-points, bands at 2 k-points): 18 s on 16 vCPUs (Intel Xeon).", "HSE06+SOC single point (6 atoms, 72 k-points): 2.7 min on 16 vCPUs (Intel Xeon).", "Together these used 48 vCPU-minutes."]}}